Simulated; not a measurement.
{"formula": "CdS2O3·2H2O", "space_group": "P2_1/c", "property": "one free layer's structure and bands, and the energy to peel it off the crystal", "method": {"name": "r²SCAN+rVV10, with HSE06 for the gap that is marked so", "program": "dft", "known_error": "In our tests its exfoliation energies lay within the wide scatter of measurements for three crystals and 35% under the one measurement for a fourth, the gaps of 11 monolayers were on average a fifth narrower than tunnelling spectra give on a substrate (which itself narrows them), and the ionisation energies of three dichalcogenides were within 0.15 eV of the usual values on a substrate, so that with the narrow gaps their affinities came out 0.4 to 0.6 eV too large, while wide-gap BN's ionisation energy was 1.5 eV too small. Those tests were all without HSE06."}, "notes": ["The layers touch through hydrogen atoms and may be held by hydrogen bonds, which hold none of the crystals in our tests.", "X lies along the layer's a, and Y along its b.", "The layer's values leave out spin–orbit coupling.", "The shortest contact between the crystal's layers is H–O.", "The layer was relaxed with about 14 Å of vacuum between its images, keeping its symmetry, and wasn't tested for distortions or unstable vibrations. Its cell is converged to about 0.3% by its stress, with any steps made between relaxations in fixed cells.", "The space group and the ground state are the bulk crystal's, as are the sizes of the errors in the later notes, though their warnings about the method hold for the layer too.", "The remaining notes are on the crystal's structure and ground state.", "The gap in r²SCAN+rVV10 is typically 20 to 30% too narrow, by our tests."], "caution": "Some of these results are doubtful; see the notes after them.", "structure": {"free_layer": {"layer_group_in_its_standard_setting": "p2_111", "cell": {"a": 5.511, "b": 6.981, "gamma": 90.0}, "columns": ["element", "x", "y", "height_Å"], "atoms": [["Cd", 0.6592, 0.0139, -0.946], ["Cd", 0.3408, 0.5139, 0.946], ["H", 0.8165, 0.0577, -3.621], ["H", 0.9482, 0.2156, -2.75], ["H", 0.2087, 0.9626, -2.612], ["H", 0.3752, 0.7819, -2.591], ["H", 0.6248, 0.2819, 2.591], ["H", 0.7913, 0.4626, 2.612], ["H", 0.0518, 0.7156, 2.75], ["H", 0.1835, 0.5577, 3.621], ["S", 0.8492, 0.5298, -1.275], ["S", 0.5296, 0.3729, -1.185], ["S", 0.4704, 0.8729, 1.185], ["S", 0.1508, 0.0298, 1.275], ["O", 0.9141, 0.0766, -2.833], ["O", 0.3779, 0.9201, -2.609], ["O", 0.0081, 0.4317, -2.218], ["O", 0.7757, 0.7175, -1.789], ["O", 0.0505, 0.0442, -0.083], ["O", 0.9495, 0.5442, 0.083], ["O", 0.2243, 0.2175, 1.789], ["O", 0.9919, 0.9317, 2.218], ["O", 0.6221, 0.4201, 2.609], ["O", 0.0859, 0.5766, 2.833]], "relaxed_in": "r²SCAN+rVV10"}, "bulk_crystal": {"cell": {"a": 5.598, "b": 7.082, "c": 14.014, "beta": 101.51}, "sites": [["Cd", "4e", 0.1286, 0.172, 0.181], ["H", "4e", 0.2472, 0.1649, 0.9818], ["H", "4e", 0.2221, 0.627, 0.4943], ["H", "4e", 0.326, 0.139, 0.5335], ["H", "4e", 0.3826, 0.6398, 0.4164], ["S", "4e", -0.008, 0.5298, 0.1669], ["S", "4e", 0.3039, 0.6818, 0.1601], ["O", "4e", 0.2146, 0.6312, 0.6214], ["O", "4e", 0.2274, 0.5894, 0.4274], ["O", "4e", 0.2979, 0.2274, 0.0444], ["O", "4e", 0.4256, 0.5844, 0.092], ["O", "4e", 0.4516, 0.6998, 0.2589]], "relaxed_in": "r²SCAN+rVV10", "starting_structure": "a measured one from the Crystallography Open Database"}}, "values": {"exfoliation_energy_meV_per_Å2": 30.0, "exfoliation_energy_meV_per_atom": 50, "exfoliation_energy_without_relaxing_the_layer_meV_per_Å2": 53.1, "layer_band_gap_eV": 4.06, "layer_gap_is_direct": false, "layer_least_direct_gap_eV": 4.18, "layer_valence_top_at": "a point 0.6 of the way from Γ to X", "layer_conduction_bottom_at": "Γ", "layer_band_gap_hse06_eV": 4.88, "layer_ionisation_energy_eV": 6.04, "layer_electron_affinity_eV": 1.98, "layer_magnetic_order": "none", "layer_thickness_between_outermost_nuclei_Å": 7.24, "layer_strain_when_freed_percent": {"least": -1.6, "greatest": -1.4}, "layer_spacing_in_the_crystal_Å": 6.87, "shortest_contact_between_layers_Å": 1.79}, "ground_state": {"method": "r²SCAN+rVV10", "program": "dft", "energy_above_hull_meV_per_atom": 39, "magnetic_order": "none"}, "notes_on_the_results": {"notes": ["The layer changes its shape when it's freed, with atoms moving by up to 1.5 Å.", "Where the edges lie is less sure than the gap, since other valleys may come close.", "In HSE06, by the DFT code, at the same positions and without spin–orbit coupling, the layer's gap is 4.88 eV, indirect by 0.11 eV. The crystal's gap in HSE06 is 4.82 eV."]}, "run_times": {"this_property": ["r²SCAN+rVV10 single point, 12 runs: from 10 s (24 atoms, 16 k-points, cell with vacuum) to 17 s (48 atoms, 32 k-points) on 16 vCPUs (AMD EPYC), summing to 2.8 min.", "r²SCAN+rVV10 single point (24 atoms, 16 k-points, cell with vacuum): 27 s on 4 vCPUs (AMD EPYC).", "r²SCAN+rVV10 relaxation in a fixed cell, 7 runs: from 17 s (24 atoms, 16 k-points, cell with vacuum, 7 steps) to 50 s (48 atoms, 32 k-points, 12 steps) on 16 vCPUs (AMD EPYC), summing to 3.6 min.", "r²SCAN+rVV10 single point with band energies, 2 runs (24 atoms, 16 k-points, cell with vacuum): 19 s (bands at 23 k-points) and 25 s (bands at 45 k-points) on 16 vCPUs (AMD EPYC).", "HSE06 single point with band energies (24 atoms, 12 k-points, bands at 2 k-points, cell with vacuum): 31 s on 32 vCPUs (AMD EPYC).", "HSE06 single point with band energies (48 atoms, 18 k-points, bands at 1 k-point): 31 s on 16 vCPUs (AMD EPYC).", "Together these used 2.3 vCPU-hours."]}}